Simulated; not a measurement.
{"formula": "Y3Zr7Ir4", "space_group": "C2/m", "property": "electric field gradients and quadrupole couplings", "method": {"name": "r²SCAN", "program": "dft", "known_error": "These runs use's own PAW data, which differ from the ground state's."}, "notes": ["The gradients are for atoms at rest. Vzz is the tensor's principal value of largest size. A coupling is the size of eQVzz/h, for the isotope's tabulated quadrupole moment Q (Stone, IAEA, INDC(NDS)-0833, 2021). A site's number counts its element's sites in the structure's order.", "Spin–orbit coupling is left out, which can move the gradients at and beside Ir. In our tests it moved some heavy elements' by next to nothing, and Bi's in Bi₂Se₃ by over half."], "caution": "Some of these results are doubtful; see the notes after them.", "structure": {"cell": {"a": 16.79, "b": 4.499, "c": 10.198, "beta": 125.3}, "sites": [["Y", "2a", 0, 0, 0], ["Y", "4i", 0.3108, 0, 0.3094], ["Zr", "2c", 0, 0, 0.5], ["Zr", "4i", 0.1618, 0, 0.4213], ["Zr", "4i", 0.3085, 0, 0.9629], ["Zr", "4i", 0.4946, 0, 0.7094], ["Ir", "4i", 0.1123, 0, 0.8455], ["Ir", "4i", 0.3323, 0, 0.7149]], "relaxed_in": "r²SCAN", "starting_structure": "a calculated one from the Alexandria database"}, "values": {"sites": {"Y1": {"Vzz_1e21_V_per_m2": -8.49, "asymmetry": 0.39}, "Y2": {"Vzz_1e21_V_per_m2": 3.35, "asymmetry": 0.86}, "Zr1": {"Vzz_1e21_V_per_m2": -12.9, "asymmetry": 0.28, "isotope": "91Zr", "quadrupole_coupling_size_MHz": 54.8, "highest_NQR_line_MHz": 16.2}, "Zr2": {"Vzz_1e21_V_per_m2": 3.16, "asymmetry": 0.69, "isotope": "91Zr", "quadrupole_coupling_size_MHz": 13.5, "highest_NQR_line_MHz": 3.75}, "Zr3": {"Vzz_1e21_V_per_m2": -5.33, "asymmetry": 0.06, "isotope": "91Zr", "quadrupole_coupling_size_MHz": 22.7, "highest_NQR_line_MHz": 6.8}, "Zr4": {"Vzz_1e21_V_per_m2": 6.39, "asymmetry": 0.37, "isotope": "91Zr", "quadrupole_coupling_size_MHz": 27.2, "highest_NQR_line_MHz": 7.95}, "Ir1": {"Vzz_1e21_V_per_m2": 5.49, "asymmetry": 0.39, "Vzz_axis": "at 59° to its shortest bond (to Zr)", "isotope": "191Ir", "quadrupole_coupling_size_MHz": 108, "highest_NQR_line_MHz": 55.5}, "Ir2": {"Vzz_1e21_V_per_m2": -7.66, "asymmetry": 0.11, "Vzz_axis": "at 62° to its shortest bond (to Zr)", "isotope": "191Ir", "quadrupole_coupling_size_MHz": 151, "highest_NQR_line_MHz": 75.7}}}, "ground_state": {"method": "r²SCAN", "program": "dft", "energy_above_hull_meV_per_atom": 73, "magnetic_order": "none"}, "notes_on_the_results": {"notes": ["By Löwdin's projections in the DFT code, Ir1's d orbitals hold 7.97 electrons, and dxy + dx²−y² − (dxz + dyz)/2 − dz² is +0.02, with z along the axis of Vzz; Ir2's d orbitals hold 8.04 electrons, and dxy + dx²−y² − (dxz + dyz)/2 − dz² is −0.02, with z along the axis of Vzz. These counts move charge from anions to cations, so they compare only between sites with like neighbours, and to about 0.03 electron. A positive imbalance makes Vzz more positive, but uneven p orbitals, which aren't counted, often outweigh it.", "The gradient at Ir1 and Ir2 is less sure than the known error says.", "At Y1, Y2, Zr1, Zr2, Zr3 and Zr4, a coarser mesh of k-points may change the gradient by up to a quarter, or by 0.04 × 10²¹ V/m² where it is small.", "Where the asymmetry is near 1, Vzz's sign and axis say little."]}, "run_times": {"this_property": ["r²SCAN single point with electric field gradients (14 atoms, 675 k-points): 59 s on 16 vCPUs (Intel Xeon).", "r²SCAN single point with electric field gradients on a coarser k-mesh as a check (14 atoms, 288 k-points): 1.9 min on 4 vCPUs (Intel Xeon).", "r²SCAN single point (14 atoms, 288 k-points): 23 s on 16 vCPUs (AMD EPYC).", "Together these used 29 vCPU-minutes."]}}